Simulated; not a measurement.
{"reaction": "BHBr2 → BHBr + Br", "what": "Loss of Br from dibromoborane as a radical, in the gas", "about": "Each species is calculated as one uncharged molecule in vacuum, in its lowest form found, whatever its form in a real solid, liquid or vapour. Molecules are chosen to fill series, and some have never been made.", "series": ["Loss of Br from MHBr2 as a radical, in the gas", "Loss of X from BHX2 as a radical, in the gas", "Loss of Br from BBrₙH₃₋ₙ as a radical, in the gas"], "method": {"program": "The DFT code, in Gaussian basis sets, with all electrons and scalar relativity (X2C).", "structures": "Shapes, conformers and spins were searched with the learned potential OrbMol-v2. The lowest few of each spin were then relaxed in PBE0-D3(BJ), which also gave the harmonic vibrations. That used x2c-TZVPPall on C and H, and the energies' basis on other atoms.", "energies": "Single points on those structures, each with a search for lower electronic states, in x2c-TZVPPall (quadruple zeta from K on) with added diffuse functions, and with no counterpoise correction. Open shells are unrestricted, and so is a singlet where that lowers it. Each species has the spin that is lowest in ωB97M-V, which is the main method. ωB97M(2) is a double hybrid.", "CCSD(T)": "On restricted Hartree–Fock orbitals, in x2c-TZVPPall, plus MP2's change on going to x2c-QZVPPall with added diffuse functions. Hf to Hg instead have cc-pwCVTZ-PP and cc-pwCVQZ-PP, with core potentials. The valence is correlated, with any shells just under it, and the rest is frozen. It isn't extrapolated to a complete basis.", "thermal_terms": "An ideal gas at 1 bar, of rigid rotors with PBE0-D3(BJ)'s unscaled harmonic vibrations. The entropy of modes under about 100 cm⁻¹ is damped by Grimme's formula. Only one conformer counts, so entropies and free energies of floppy molecules are rough. All the methods share these terms, and the spin–orbit shift.", "charges_and_bond_orders": "Intrinsic charges and spin populations come from the DFT code's own form of intrinsic atomic orbitals, and bond orders are Wiberg–Mayer indices in similar orbitals.", "spin_orbit_coupling": "Only degenerate radicals' first-order lowering is counted, from their PBE0 orbitals, or for a free atom from the DFT code's built-in PBE atom."}, "check_against_measurements": "This reaction counts as unchecked, as the check had too few cases like it. On 36 measured main-group bond enthalpies (nearly all to H, halogens or alkyls, and none of them to Ga or In), ωB97M-V is off by a mean of 10 kJ/mol (3.1%), and passes the marks that were set beforehand.", "check_of_the_search": "Of 139 random reactions that were searched again, with 2.5 times the effort and other random starts, 0 of 263 species and 2 of 32 saddles came out over 4 kJ/mol lower. The largest fall in a barrier was 41 kJ/mol (13%). The reaction enthalpies moved by a mean of 0.1 kJ/mol (0.04%). That leaves out 1 whose repeat hadn't ended.", "products_less_reactants": {"enthalpy_at_298_K_kJ_per_mol": {"ωB97M-V": 427.5, "PBE0-D3(BJ)": 425.1, "r²SCAN-D4": 419.2, "ωB97M(2)": 432.1, "CCSD(T)": 427.2}, "agreement": "The 5 values agree on its sign. They span 13 kJ/mol, or 3% of ωB97M-V's.", "its_parts_kJ_per_mol": {"ωB97M-V electronic energy": 449.8, "spin–orbit shift": -15.4, "PBE0-D3(BJ) zero-point energy": -11.0, "heating to 298 K": 4.1}, "PBE0-D3(BJ)_entropy_at_298_K_J_per_mol_K": 135, "ωB97M-V_Gibbs_energy_at_1_bar_kJ_per_mol": {"298 K": 387, "500 K": 360, "700 K": 332}, "D3(BJ)_dispersion's_part_of_PBE0's_value_kJ_per_mol": 4.7}, "the_broken_bond_in_PBE0-D3(BJ)": {"ligand": "Br", "distances_Å": {"B–Br": 1.889}, "bond_order": 1.3, "relaxed_force_constant_N_per_m": 299, "ligand's_intrinsic_charge_e": 0.01, "ligand's_Bader_charge_e": -0.59, "electronic_energy_to_part_the_unrelaxed_fragments_kJ_per_mol": 448, "their_relaxation_afterwards_kJ_per_mol": {"the rest": -1, "the ligand": 0}}, "ceilings_on_the_rate": {"method": "A rough ceiling, as no path was searched: the equilibrium constant, times the rate at which the two products would rejoin if every collision of hard spheres 5 Å across did so, and at most kT/h. A barrier to rejoining, a change of spin or the need to line up makes the real rate lower, perhaps by powers of ten. It's the forward rate alone, in the high-pressure limit, so a small molecule at a reactor's pressure can be far slower, and a surface far faster. The rates aren't checked against measurements, and an error of 10 kJ/mol changes one 8-fold at 300 °C. The methods share their entropies, whose error can be tenfold too, and isn't in the spread.", "200 °C": {"log10_of_the_rate_per_s": {"ωB97M-V": -30.3, "PBE0-D3(BJ)": -30.1, "r²SCAN-D4": -29.4, "ωB97M(2)": -30.8, "CCSD(T)": -30.3}, "spread_across_methods_in_powers_of_ten": 1.4, "in_ωB97M-V": {"set_by": "the products' parting", "ΔH_kJ_per_mol": 428, "log10_of_the_prefactor_of_exp(−ΔH/RT)_per_s": 16.9}}, "300 °C": {"log10_of_the_rate_per_s": {"ωB97M-V": -22.1, "PBE0-D3(BJ)": -21.9, "r²SCAN-D4": -21.4, "ωB97M(2)": -22.5, "CCSD(T)": -22.1}, "spread_across_methods_in_powers_of_ten": 1.2, "in_ωB97M-V": {"set_by": "the products' parting", "ΔH_kJ_per_mol": 428, "log10_of_the_prefactor_of_exp(−ΔH/RT)_per_s": 16.9}}, "400 °C": {"log10_of_the_rate_per_s": {"ωB97M-V": -16.4, "PBE0-D3(BJ)": -16.2, "r²SCAN-D4": -15.7, "ωB97M(2)": -16.7, "CCSD(T)": -16.3}, "spread_across_methods_in_powers_of_ten": 1.0, "in_ωB97M-V": {"set_by": "the products' parting", "ΔH_kJ_per_mol": 428, "log10_of_the_prefactor_of_exp(−ΔH/RT)_per_s": 16.9}}}, "species": [{"species": "BHBr2", "name": "dibromoborane", "formula": "HBBr2", "spin": "singlet", "starts_relaxed": {"by the learned potential": 16, "by DFT, until clearly higher": 3}, "in_PBE0-D3(BJ)": {"bonds_to_the_centre": [{"ligand": "H", "count": 1, "distances_Å": {"B–H": 1.185}, "bond_order": 0.95, "relaxed_force_constant_N_per_m": 397, "ligand's_intrinsic_charge_e": 0.04}, {"ligand": "Br", "count": 2, "distances_Å": {"B–Br": 1.888}, "bond_order": 1.3, "relaxed_force_constant_N_per_m": 300, "ligand's_intrinsic_charge_e": 0.01}], "angles_degrees": {"Br–B–Br": [121], "Br–B–H": [119]}, "centre's_charge_e": {"intrinsic": -0.07, "Bader": 1.79}, "dipole_moment_D": 0.33, "highest_filled_level_eV": -8.51, "orbital_gap_eV": 6.48, "zero_point_energy_kJ_per_mol": 36.2, "entropy_at_298_K_J_per_mol_K": 291, "strongest_harmonic_infrared_bands_[cm⁻¹,km/mol]": [[604, 12], [730, 2], [792, 197], [1037, 211], [2704, 55]], "atoms_Å": "B 0.000 0.000 0.000; H 0.329 -0.796 -0.814; Br 0.071 1.839 -0.423; Br -0.585 -0.595 1.694"}}, {"species": "BHBr", "name": "bromohydridoboron", "formula": "HBBr", "spin": "doublet", "⟨S²⟩_in_ωB97M-V": 0.752, "starts_relaxed": {"by the learned potential": 8, "by DFT, until clearly higher": 3}, "in_PBE0-D3(BJ)": {"bonds_to_the_centre": [{"ligand": "H", "count": 1, "distances_Å": {"B–H": 1.192}, "bond_order": 0.98, "relaxed_force_constant_N_per_m": 379, "ligand's_intrinsic_charge_e": 0.04}, {"ligand": "Br", "count": 1, "distances_Å": {"B–Br": 1.865}, "bond_order": 1.5, "relaxed_force_constant_N_per_m": 319, "ligand's_intrinsic_charge_e": 0.06}], "angles_degrees": {"Br–B–H": [124]}, "centre's_charge_e": {"intrinsic": -0.1, "Bader": 1.22}, "centre's_intrinsic_spin_population": 0.92, "dipole_moment_D": 0.49, "highest_filled_level_eV": -6.16, "orbital_gap_eV": 3.91, "zero_point_energy_kJ_per_mol": 25.2, "entropy_at_298_K_J_per_mol_K": 251, "strongest_harmonic_infrared_bands_[cm⁻¹,km/mol]": [[727, 61], [837, 26], [2646, 74]], "atoms_Å": "B 0.000 0.000 0.000; H 0.533 0.294 -1.025; Br 0.755 -1.147 1.262"}}, {"species": "Br", "name": "bromine atom", "formula": "Br", "smiles": "[Br]", "spin": "doublet", "⟨S²⟩_in_ωB97M-V": 0.752}], "run_times": ["search over shapes, conformers and spins, with the learned potential OrbMol-v2, 2 runs (3 to 4 atoms): 13 to 14 s each on 4 vCPUs (AMD EPYC).", "PBE0-D3(BJ) relaxations and vibrations, in the DFT code, 3 runs (1 to 4 atoms): 7 to 114 s each on 4 vCPUs (AMD EPYC, Intel Xeon).", "single points in four functionals, with PBE0's charges and bond orders, in the DFT code, 3 runs (1 to 4 atoms): 12 to 38 s each on 4 vCPUs (AMD EPYC, Intel Xeon).", "CCSD(T) in a triple-zeta basis, and MP2 in a quadruple-zeta one, in the DFT code (4 atoms): 18 s on 8 vCPUs (AMD EPYC).", "CCSD(T) in a triple-zeta basis, and MP2 in a quadruple-zeta one, in the DFT code, 2 runs (1 to 3 atoms): 4 to 13 s each on 4 vCPUs (AMD EPYC).", "PBE0-D3(BJ) single points of the two unrelaxed fragments, in the DFT code (3 atoms): 9 s on 4 vCPUs (AMD EPYC)."]}